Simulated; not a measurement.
{"formula": "Sm2O2(CN2)", "space_group": "P-3m1", "property": "dielectric response", "method": {"name": "r²SCAN perturbation theory, at 0 K", "program": "our DFT code", "known_error": "In our tests against measurements, in r²SCAN, electronic permittivities of main-group and closed-shell compounds were typically 4% too high (65 crystals), and static ones under 20 were 4% off (85, mostly measured at room temperature); in oxides with 4f in the core, three electronic ones were within 7% and four static ones under 30 were 1 to 22% off."}, "notes": ["The indices and the reflectance, at normal incidence, hold well below the gap and above the vibrations, and the polarisability is by Clausius and Mossotti's relation. A single permittivity is a mean over directions, and the single index and the reflectance follow from the mean electronic permittivity. The principal indices are listed lowest first, and the birefringence is their spread.", "Tensors have x along a and y in the plane of a and b, and a Born tensor is that of the atom at its site's listed position, with a row for each direction of the field.", "The listed frequencies are harmonic, at Γ and transverse, with each degenerate set given once. Stability away from Γ wasn't calculated.", "The remaining notes are on the crystal's structure and ground state.", "Sm is calculated as trivalent, with its 4f electrons held in the core, so their moment and levels are left out. Its PAW file is pslibrary's, regenerated with an added f projector that was set by agreement with VASP.", "Sm's empty 4f level may really lie below the conduction band, and narrow the gap.", "The gap in r²SCAN is usually too narrow, unless a real 4f level lies inside it."], "structure": {"cell": {"a": 3.828, "c": 8.269}, "sites": [["Sm", "2d", "1/3", "2/3", 0.3207], ["C", "1a", 0, 0, 0], ["O", "2d", "1/3", "2/3", 0.6031], ["N", "2c", 0, 0, 0.1485]], "relaxed_in": "r²SCAN", "starting_structure": "a calculated one from the Materials Project"}, "values": {"static_permittivity": 11.0, "electronic_permittivity": 3.9, "ionic_permittivity": 7.12, "refractive_index": 1.97, "principal_refractive_indices": [1.876, 1.876, 2.158], "birefringence": 0.282, "reflectance_below_the_gap": 0.107, "electronic_polarisability_Å3_per_formula_unit": 12.3, "static_permittivity_tensor": [[10.5, 0, 0], [0, 10.5, 0], [0, 0, 12.1]], "electronic_permittivity_tensor": [[3.52, 0, 0], [0, 3.52, 0], [0, 0, 4.66]], "born_charges_e": [{"site": "Sm", "mean": 3.93, "tensor": [[3.89, 0, 0], [0, 3.89, 0], [0, 0, 4.0]]}, {"site": "C", "mean": 1.6, "tensor": [[-0.21, 0, 0], [0, -0.21, 0], [0, 0, 5.23]]}, {"site": "O", "mean": -2.62, "tensor": [[-2.58, 0, 0], [0, -2.58, 0], [0, 0, -2.68]]}, {"site": "N", "mean": -2.11, "tensor": [[-1.2, 0, 0], [0, -1.2, 0], [0, 0, -3.93]]}], "infrared_active_frequencies_cm-1": [194, 248, 403, 445, 653, 2117], "permittivity_that_each_adds": [3.01, 1.62, 1.61, 0.71, 0.03, 0.14], "other_optical_frequencies_cm-1": [94, 200, 213, 456, 461, 1321], "highest_polar_longitudinal_frequency_cm-1": 2214}, "ground_state": {"method": "r²SCAN", "program": "our DFT code", "energy_above_hull_meV_per_atom": 0, "magnetic_order_without_4f_moments": "none"}, "notes_on_the_results": {"notes": ["Of the 7.12 that the ions add to the mean permittivity, 3.01 comes from the vibration at 194 cm⁻¹ (kinetic energy 58% N, 28% C and 13% Sm), 1.62 from that at 248 cm⁻¹ (58% N, 22% C and 16% Sm) and 1.61 from that at 403 cm⁻¹ (91% O). The polar vibrations' mean frequency, weighted by what each adds and taken over inverse squares, is 244 cm⁻¹.", "The lowest optical vibration's kinetic energy is 89% Sm, and the highest one's 70% C and 29% N.", "The structure's symmetry forbids piezoelectricity."]}, "run_times": {"this_property": ["Our DFT code, r²SCAN DFPT Γ-point phonons, permittivity and Born charges with their ground state (7 atoms, 108 k-points, 144-point k-mesh for the field's response in a reduced basis, 400-point k-mesh for the sum of the electric susceptibility): 2.1 min on 4 vCPUs (AMD EPYC)."]}}